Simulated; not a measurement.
{"material": "amorphous SiO₂/largely crystalline HfO₂ with an oxide layer of 75% Gd and 25% V", "family": "dipole layers between amorphous silica and largely crystalline hafnia", "design": {"dopant": "V", "codopant": "Gd", "share": 75}, "added_cations_1e14_per_cm2": {"Gd": 5.44, "V": 1.81}, "method": "Learned potentials made this structure. NEP89 quenched the two films, and PET-MAD relaxed them, and then, with every mass set to 25 u, melted the middle of the stack at 5000 K, held it at 3200 K for 4.5 ps, cooled it to 1400 K in 9 ps and then to 100 K, and relaxed it. r²SCAN in VASP at 420 eV (PAW, Γ point, dipole correction) then relaxed it for up to 12 steps, towards 0.12 eV/Å. Atoms tagged 0 stayed where the potentials put them, and those tagged 2 moved as one body. A threshold shift is the vacuum step of a blank, which is the same stack with a layer of HfO₂, less this stack's. The learned potential is poor for open 4f shells, so it melted Y in place of Gd, and only the DFT relaxation tells the two apart. There Gd is trivalent, with its 4f electrons held in the core, so their levels are left out of the gap. Our DFT code has no PAW file of Eu, Gd or Yb with 4f in the core, so VASP calculated these cells. The undoped ones are our DFT code's.", "check_against_measurements": "This method missed its check: for six elements, differences between mean shifts were 0.32 V off, where 0.25 was allowed and predicting no change gives 0.44. That supports a large change's direction, and not its size. The other quantities are unchecked. Measured with Gd alone, in other stacks: about −0.35 V from a cap of unknown dose, though +0.11 V without the gate's silicon overlayer (Caraveo-Frescas et al., Applied Physics Letters, 2012). No measured shift was compared for V.", "limits": "There is no silicon channel, gate metal or fixed charge, and the layer was put at the interface by hand. The potentials have no explicit long-range electrostatics. PET-MAD's energies favour large dipoles more than r²SCAN's do, so it probably exaggerates differences between layers. The slab's free faces can set its gap. The melt's height is fixed by an assumed volume for each oxide, which the added thickness mostly repeats.", "note": "This is one small glass. Its step scatters from glass to glass by 0.6 to 1.2 V, depending on the layer, so only the mean of many is a prediction. A state's shares are of its weight inside VASP's PAW spheres, and another division would give other shares.", "zero_of_the_shifts": "The blank only adds HfO₂ to HfO₂, which should shift nothing, yet its vacuum step lies 0.26 ± 0.05 V from that of the stack with no layer, for an unknown cause. So the zero of these shifts is unsure by about that much, and those from the blank were mostly more negative than the measured ones.", "threshold_shift_of_all_cells_V": {"mean": -0.349, "standard_error": 0.066, "cells": 128, "mean_from_the_stack_with_no_layer": -0.084}, "r2SCAN": {"vacuum_step_hafnia_less_silica_eV": -2.301, "slab_gap_eV": 2.079, "highest_filled_state_shares": {"O": 0.88, "Si": 0.0, "Hf": 0.08, "Gd": 0.03, "V": 0.01}, "lowest_empty_state_shares": {"O": 0.17, "Si": 0.01, "Hf": 0.03, "Gd": 0.0, "V": 0.79}, "threshold_shift_V": 0.757, "largest_force_left_eV_per_angstrom": 0.16, "dopants": {"Gd": {"effective_coordination_number": 5.6, "oxygen_bond_angstrom": 2.314, "share_of_its_oxygens_on_Si": 0.67, "share_of_its_oxygens_on_Hf": 0.3}, "V": {"effective_coordination_number": 3.93, "oxygen_bond_angstrom": 1.74, "share_of_its_oxygens_on_Si": 0.22, "share_of_its_oxygens_on_Hf": 0.33}}, "Si_O_Si_bridges": 38, "oxygens_on_one_Si": 20, "O_O_bonds": 0}, "structure_from_the_learned_potentials": {"cell_angstrom": [10.5, 10.5, 29.0], "elements": "O Si Si Si O O O Si O O O O O O O Si O O Si Si O O Si O O Si O O Si O Si O Si O Si O O O Si O O O O O Si Si O O O Si O O O O Si O O Si O O O O O Si O Si O Si Si Si O O O O O Hf O Hf O O Hf Hf Hf Hf Hf O O O Hf O O O O Hf O Hf O O O O O O O O O O O O O Hf O Hf Hf O Hf Hf O O O O Hf Hf O O O Hf O O Hf O Hf Hf Hf O O O Hf O O O O Hf O O Gd O Gd V O O O O O O Gd O Gd O V O O Gd O O O Gd", "tags": "1110101001101010110001001000111010000111111011110110101010000101001110101111211111112121212222212212122212221221222111112111222111222211221221211111111111111111111111", "positions_angstrom": [[4.531, 6.777, 12.365], [7.455, 8.76, 10.198], [3.168, 6.693, 13.306], [6.634, 8.382, 7.278], [3.146, 8.216, 13.841], [3.826, 2.789, 8.593], [8.151, 10.075, 10.711], [9.465, 2.589, 8.045], [0.504, 2.255, 7.582], [3.052, 10.291, 18.164], [0.438, 8.733, 10.209], [0.215, 10.23, 7.539], [6.527, 1.458, 14.742], [9.564, 5.928, 5.858], [5.792, 0.723, 11.845], [0.152, 10.073, 5.904], [0.023, 4.309, 12.362], [6.303, 3.02, 10.791], [8.408, 1.641, 5.609], [4.251, 2.934, 7.053], [5.741, 6.997, 7.28], [3.242, 0.373, 13.726], [5.97, 5.375, 7.2], [7.142, 5.053, 6.137], [6.656, 5.599, 11.191], [5.689, 0.572, 5.871], [8.088, 7.968, 6.734], [10.138, 7.206, 8.169], [1.367, 9.941, 10.742], [2.06, 6.024, 12.337], [5.994, 4.55, 10.176], [8.391, 1.663, 7.243], [3.334, 3.479, 10.013], [6.766, 9.087, 8.72], [2.854, 0.858, 5.916], [1.548, 0.157, 5.244], [4.211, 0.313, 5.201], [1.284, 0.724, 9.736], [10.116, 7.416, 9.761], [5.015, 2.937, 13.164], [4.385, 4.705, 10.248], [10.269, 0.367, 18.372], [1.889, 4.095, 10.38], [4.683, 4.481, 6.754], [10.084, 4.278, 16.929], [3.234, 6.297, 16.21], [6.328, 8.216, 11.346], [9.206, 2.34, 9.614], [3.076, 2.492, 5.991], [5.151, 2.177, 11.743], [0.238, 6.117, 10.455], [6.43, 4.784, 8.636], [8.534, 7.556, 10.124], [9.149, 4.119, 7.649], [6.169, 6.763, 12.209], [2.651, 0.53, 7.527], [3.203, 5.722, 14.664], [9.586, 7.378, 6.635], [9.504, 0.503, 5.21], [8.792, 3.213, 5.21], [6.974, 1.133, 5.02], [2.878, 9.477, 10.966], [6.045, 9.573, 6.365], [6.067, 2.988, 14.423], [5.433, 1.809, 6.907], [8.686, 4.574, 6.155], [8.87, 1.452, 13.578], [8.077, 1.001, 14.943], [1.043, 5.1, 11.416], [1.196, 0.878, 8.16], [1.757, 1.37, 16.59], [10.424, 8.464, 5.738], [8.532, 2.711, 20.201], [7.387, 3.857, 14.044], [1.422, 2.663, 20.221], [8.489, 6.799, 18.557], [10.238, 1.28, 22.165], [3.235, 3.916, 19.875], [5.104, 7.958, 20.37], [2.718, 5.204, 17.329], [5.005, 1.349, 18.166], [10.25, 4.128, 19.912], [10.248, 9.398, 19.865], [6.747, 9.441, 19.923], [6.738, 5.059, 23.553], [1.002, 10.145, 14.805], [4.99, 9.011, 23.918], [5.009, 2.712, 20.33], [4.99, 7.643, 22.447], [1.57, 5.198, 19.798], [3.234, 3.808, 21.967], [6.738, 6.527, 22.159], [10.242, 3.808, 21.97], [10.238, 5.057, 23.556], [3.236, 1.279, 22.162], [8.521, 1.444, 18.318], [4.985, 3.762, 23.918], [1.491, 9.008, 23.919], [8.011, 9.895, 15.312], [10.237, 6.527, 22.163], [6.963, 0.011, 17.806], [1.49, 3.761, 23.93], [1.487, 0.95, 23.98], [8.488, 0.954, 23.979], [1.539, 10.393, 20.152], [8.485, 6.206, 23.977], [6.745, 3.806, 21.97], [4.989, 0.952, 23.972], [3.324, 2.628, 18.33], [4.989, 2.393, 22.446], [6.746, 9.056, 21.964], [1.596, 1.24, 18.52], [1.488, 7.642, 22.445], [1.487, 6.204, 23.977], [8.489, 7.644, 22.445], [1.46, 6.802, 18.429], [6.689, 2.574, 18.32], [8.729, 1.695, 16.258], [10.042, 3.084, 18.113], [1.429, 7.897, 20.265], [10.238, 10.304, 23.55], [3.247, 9.205, 19.883], [8.427, 0.029, 19.968], [10.247, 5.533, 18.01], [3.24, 6.528, 22.163], [6.741, 10.308, 23.549], [10.24, 9.057, 21.963], [5.555, 8.997, 15.96], [6.748, 3.976, 19.784], [8.477, 7.95, 20.277], [1.488, 2.395, 22.454], [8.49, 2.397, 22.452], [3.237, 10.304, 23.549], [8.493, 3.762, 23.929], [4.383, 1.161, 16.367], [4.854, 5.155, 19.794], [3.237, 5.057, 23.554], [6.742, 1.279, 22.16], [5.268, 3.799, 15.58], [4.99, 6.204, 23.98], [8.492, 9.011, 23.92], [5.179, 6.73, 18.618], [3.238, 9.056, 21.962], [3.34, 7.573, 18.69], [2.976, 9.855, 15.867], [8.782, 4.619, 16.084], [6.812, 5.573, 15.514], [1.525, 0.634, 13.595], [7.891, 7.453, 16.484], [5.018, 10.466, 19.744], [6.797, 6.729, 13.657], [0.731, 0.108, 12.095], [3.692, 2.282, 11.062], [4.817, 6.54, 16.589], [9.782, 3.47, 14.149], [2.192, 7.535, 16.485], [8.213, 1.513, 11.288], [0.739, 3.997, 15.879], [7.07, 9.046, 16.52], [8.575, 5.262, 19.987], [1.326, 2.282, 13.996], [2.877, 3.013, 15.854], [6.844, 5.475, 18.229], [6.725, 8.095, 18.419], [10.234, 8.004, 18.357], [4.394, 9.432, 12.34]]}, "structure_after_r2SCAN": {"cell_angstrom": [10.5, 10.5, 29.0], "elements": "O Si Si Si O O O Si O O O O O O O Si O O Si Si O O Si O O Si O O Si O Si O Si O Si O O O Si O O O O O Si Si O O O Si O O O O Si O O Si O O O O O Si O Si O Si Si Si O O O O O Hf O Hf O O Hf Hf Hf Hf Hf O O O Hf O O O O Hf O Hf O O O O O O O O O O O O O Hf O Hf Hf O Hf Hf O O O O Hf Hf O O O Hf O O Hf O Hf Hf Hf O O O Hf O O O O Hf O O Gd O Gd V O O O O O O Gd O Gd O V O O Gd O O O Gd", "tags": "1110101001101010110001001000111010000111111011110110101010000101001110101111211111112121212222212212122212221221222111112111222111222211221221211111111111111111111111", "positions_angstrom": [[4.702, 6.75, 12.335], [7.53, 8.828, 10.156], [3.344, 6.698, 13.26], [6.634, 8.382, 7.278], [3.292, 8.241, 13.737], [3.826, 2.789, 8.593], [8.185, 10.162, 10.664], [9.465, 2.589, 8.045], [0.504, 2.255, 7.582], [3.503, 10.808, 17.938], [0.499, 8.839, 10.091], [0.215, 10.23, 7.539], [6.89, 1.614, 14.569], [9.564, 5.928, 5.858], [5.83, 0.805, 11.861], [0.152, 10.073, 5.904], [0.091, 4.422, 12.198], [6.322, 3.093, 10.84], [8.408, 1.641, 5.609], [4.251, 2.934, 7.053], [5.741, 6.997, 7.28], [3.391, 0.463, 13.604], [5.97, 5.375, 7.2], [7.142, 5.053, 6.137], [6.777, 5.646, 11.139], [5.689, 0.572, 5.871], [8.088, 7.968, 6.734], [10.138, 7.206, 8.169], [1.467, 9.972, 10.667], [2.231, 5.971, 12.343], [6.038, 4.601, 10.179], [8.391, 1.663, 7.243], [3.387, 3.522, 9.991], [6.766, 9.087, 8.72], [2.854, 0.858, 5.916], [1.548, 0.157, 5.244], [4.211, 0.313, 5.201], [1.328, 0.805, 9.743], [10.19, 7.502, 9.732], [5.109, 3.006, 13.25], [4.43, 4.752, 10.249], [10.649, 0.785, 18.107], [1.949, 4.166, 10.289], [4.683, 4.481, 6.754], [10.581, 4.657, 16.69], [3.575, 6.467, 16.138], [6.4, 8.264, 11.271], [9.244, 2.382, 9.615], [3.076, 2.492, 5.991], [5.19, 2.255, 11.788], [0.435, 6.289, 10.438], [6.43, 4.784, 8.636], [8.627, 7.636, 10.161], [9.149, 4.119, 7.649], [6.33, 6.83, 12.142], [2.651, 0.53, 7.527], [3.474, 5.751, 14.648], [9.586, 7.378, 6.635], [9.504, 0.503, 5.21], [8.792, 3.213, 5.21], [6.974, 1.133, 5.02], [2.985, 9.504, 10.82], [6.045, 9.573, 6.365], [6.351, 3.134, 14.36], [5.433, 1.809, 6.907], [8.686, 4.574, 6.155], [9.232, 1.581, 13.407], [8.448, 1.192, 14.774], [1.174, 5.19, 11.329], [1.196, 0.878, 8.16], [2.131, 1.628, 16.303], [10.424, 8.464, 5.738], [8.918, 3.163, 19.92], [7.625, 4.007, 13.876], [1.833, 3.138, 19.916], [8.894, 7.195, 18.319], [10.634, 1.781, 21.86], [3.598, 4.404, 19.495], [5.487, 8.428, 20.081], [3.214, 5.587, 17.511], [5.326, 1.752, 17.834], [10.64, 4.563, 19.636], [10.636, 9.855, 19.579], [7.151, 9.876, 19.618], [7.134, 5.56, 23.249], [1.193, 10.279, 14.808], [5.385, 9.512, 23.614], [5.375, 3.202, 20.032], [5.385, 8.144, 22.143], [1.898, 5.681, 19.688], [3.629, 4.31, 21.663], [7.133, 7.028, 21.854], [10.637, 4.309, 21.666], [10.633, 5.559, 23.252], [3.632, 1.78, 21.858], [8.899, 1.847, 18.078], [5.381, 4.263, 23.614], [1.886, 9.509, 23.615], [8.446, 10.1, 15.112], [10.633, 7.028, 21.859], [7.4, 0.329, 17.547], [1.886, 4.262, 23.626], [1.883, 1.452, 23.676], [8.883, 1.455, 23.674], [1.929, 10.863, 19.837], [8.88, 6.707, 23.673], [7.141, 4.308, 21.666], [5.385, 1.453, 23.668], [3.708, 3.005, 18.033], [5.384, 2.894, 22.142], [7.141, 9.557, 21.66], [1.967, 1.7, 18.234], [1.883, 8.143, 22.14], [1.882, 6.705, 23.673], [8.884, 8.146, 22.141], [1.857, 7.222, 18.3], [7.072, 2.926, 18.071], [9.09, 2.01, 16.02], [10.492, 3.452, 17.86], [1.862, 8.396, 20.014], [10.634, 10.806, 23.246], [3.672, 9.705, 19.612], [8.82, 0.48, 19.711], [10.699, 5.92, 17.755], [3.635, 7.029, 21.858], [7.136, 10.809, 23.245], [10.636, 9.558, 21.659], [5.908, 9.276, 15.769], [7.096, 4.373, 19.498], [8.86, 8.413, 19.998], [1.883, 2.896, 22.15], [8.886, 2.898, 22.147], [3.633, 10.805, 23.245], [8.889, 4.263, 23.624], [4.749, 1.413, 16.037], [5.237, 5.621, 19.578], [3.632, 5.558, 23.25], [7.137, 1.78, 21.855], [5.639, 3.958, 15.559], [5.385, 6.706, 23.676], [8.887, 9.512, 23.616], [5.532, 7.146, 18.378], [3.633, 9.557, 21.658], [3.737, 8.139, 18.362], [3.297, 10.044, 15.744], [9.242, 4.914, 15.86], [7.175, 5.767, 15.414], [1.654, 0.696, 13.507], [8.291, 7.724, 16.291], [5.452, 10.93, 19.458], [7.015, 6.905, 13.556], [0.872, 0.016, 12.091], [3.727, 2.389, 11.127], [5.154, 6.814, 16.376], [10.048, 3.625, 14.035], [2.468, 7.659, 16.303], [8.26, 1.614, 11.293], [1.247, 4.322, 15.664], [7.45, 9.316, 16.326], [8.987, 5.702, 19.705], [1.548, 2.41, 13.745], [3.267, 3.11, 15.244], [7.206, 5.864, 17.999], [7.114, 8.452, 18.177], [10.627, 8.394, 18.144], [4.527, 9.44, 12.198]]}, "run_times": ["melt and quench of 2 cells with the learned potential PET-MAD, 64 runs (166 atoms): 2,123 to 7,068 s each on 4 vCPUs (AMD EPYC, Intel Xeon).", "r²SCAN relaxation in VASP, 128 runs (166 atoms): 1,186 to 7,533 s each on 16 vCPUs (AMD EPYC, Intel Xeon).", "HSE06 single point in VASP, 4 runs (166 atoms): 1,596 to 2,105 s each on 16 vCPUs (AMD EPYC)."]}